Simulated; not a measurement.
{"formula": "Tl2CuHgCl6", "space_group": "C2/m", "property": "orbital make-up of the electronic states", "method": {"name": "r²SCAN+U+rVV10 (U = 3 eV on Cu), with Löwdin's projections of the states", "program": "our DFT code", "known_error": "In our tests on eleven compounds of Cr to Ni, VASP's U, which acts on other orbitals than our DFT code's, gave the d states 1 to 9 points more of the valence edge, in one made the lowest empty state another band's, and moved the d states' centre up by up to 0.4 eV and the anion's p down by up to 0.6 in the five where those were compared, while another choice of orbitals often changes a share by 10 to 60% of itself."}, "notes": ["Our DFT code projects the states on free atoms' orbitals, made orthogonal by Löwdin's method, and our own script averages over energy, so counts and shares are approximate.", "A shell's centre is the mean energy of the middle 80% of its filled states, over all its element's atoms, and its marks are the means around their 10% and 90% points. Its count includes its share of the bonds, so a formally empty shell has one too.", "Energies are from the valence-band top, and states are counted down to −12 eV, or −17 for Tl 6s, Tl 6p, Hg 5d and Cl 3p. A shell may have gaps between its marks, so its centre is a mean and needn't be a level. Weight in a distant band can pull a mark far out, and the centre too.", "The U lowers the filled states of the shell that it acts on and raises the empty ones, so these figures depend on its size.", "The shares of the highest filled and the lowest empty state are means over any states that are degenerate with them. Those within 0.3 eV can differ, since a flatter band nearby can outweigh that state.", "The rest of the states lies in shells that aren't named, such as most elements' outer s, or in no orbital, as between the atoms. Most metals' empty p shells aren't projected on, so their neighbours' counts and shares take in part of that weight.", "These states are calculated without spin–orbit coupling, which would split Hg 5d and Tl 6p.", "The remaining notes are on the crystal's structure and ground state.", "In our tests on five chlorides and bromides, the gap in r²SCAN with a U was up to 1.5 eV too narrow.", "r²SCAN+U+rVV10 can choose the wrong magnetic order, or give one to a crystal that really has none.", "Where Cu is beyond divalent, the gap and the moments can be false: r²SCAN with a U gave both to LaCuO₃, whose films are paramagnetic metals (Wang et al., arXiv:2504.07369, 2025)."], "caution": "The crystal's structure or ground state is in some doubt; see the notes after the results.", "values": {"filled_shells": {"Tl 6s": {"electrons_per_atom": 2.0, "centre_eV": -2.88, "lower_mark_eV": -4.5, "upper_mark_eV": -0.4}, "Tl 6p": {"electrons_per_atom": 0.7, "centre_eV": null, "lower_mark_eV": null, "upper_mark_eV": -1.2}, "Cu 3d": {"electrons_per_atom": 9.4, "centre_eV": -3.5, "lower_mark_eV": -4.9, "upper_mark_eV": -1.7}, "Hg 5d": {"electrons_per_atom": 9.9, "centre_eV": -5.95, "lower_mark_eV": -6.7, "upper_mark_eV": -4.2}, "Cl 3p": {"electrons_per_atom": 5.5, "centre_eV": -2.06, "lower_mark_eV": -4.5, "upper_mark_eV": -0.7}}, "shares_within_0.3_eV_of_the_valence_band_top_percent": {"Cl 3p": 77, "Cu 3d": 9, "Tl 6s": 9, "Hg 5d": 3, "the rest": 1}, "shares_within_0.3_eV_of_the_conduction_band_bottom_percent": {"Cu 3d": 49, "Cl 3p": 45, "Hg 5d": 1, "Tl 6p": 1, "the rest": 4}, "shares_of_the_highest_filled_state_percent": {"Cl 3p": 79, "Cu 3d": 12, "Hg 5d": 6, "Tl 6p": 1, "the rest": 1}, "shares_of_the_lowest_empty_state_percent": {"Cu 3d": 53, "Cl 3p": 42, "the rest": 4}}, "structure": {"cell": {"a": 11.72, "b": 6.889, "c": 7.664, "beta": 121.61}, "sites": [["Tl", "4i", 0.272, 0, 0.7856], ["Cu", "2a", 0, 0, 0], ["Hg", "2d", 0, 0.5, 0.5], ["Cl", "4i", 0.2666, 0, 0.3514], ["Cl", "8j", 0.045, 0.234, 0.8326]], "relaxed_in": "r²SCAN+U+rVV10 (U = 3 eV on Cu)", "starting_structure": "a calculated one from the Alexandria database"}, "ground_state": {"method": "r²SCAN+U+rVV10", "program": "our DFT code", "energy_above_hull_meV_per_atom": 16, "magnetic_order": "antiferromagnetic"}, "notes_on_the_results": {"notes": ["Part of Tl 6p lies far down, among the s bands, which pull its lower mark down to −14.7 eV, and can pull its centre too, which comes out at −4.88 eV, so neither is given as a value.", "The remaining notes are on the crystal's structure and ground state.", "The electrons with a U may settle in several states, and this is the lowest that a search found in this cell."]}, "run_times": {"this_property": ["Our DFT code, r²SCAN+U+rVV10 single point with density of states (20 atoms, 48 k-points, 384-point k-mesh for the density of states, spin-polarised): 3.7 min on 16 vCPUs (Intel Xeon)."]}}